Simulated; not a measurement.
{"formula": "Cs2NbI4F2", "space_group": "I4/mmm", "property": "Bader charges", "method": {"name": "r²SCAN+rVV10, with Bader's analysis of the density", "program": "our DFT code", "known_error": "In our tests on over 100 crystals, our DFT code's and VASP's mean charges of an element differed by 0.01 e in the median, and by about 0.3 e at most, in perchlorates, where our DFT code's match a calculation with all the electrons."}, "notes": ["A Bader charge is not an oxidation state: in a salt it's usually smaller, and in an alloy it also counts how the atoms share the space.", "Our own script averages the atoms' charges, and gives any maximum of the density on a bond between two like atoms of a non-metal or metalloid to those atoms.", "The values leave out spin–orbit coupling.", "The remaining notes are on the crystal's structure and ground state.", "Without a U, the gap in r²SCAN+rVV10 of a compound with moments on an open d shell can be several times too narrow.", "r²SCAN+rVV10 can choose the wrong magnetic order, or give one to a crystal that really has none."], "values": {"mean_charges_e": {"Cs": 0.83, "Nb": 2.12, "I": -0.6, "F": -0.69}, "mean_basin_volumes_Å3": {"Cs": 39.9, "Nb": 13.5, "I": 51.7, "F": 19.8}}, "structure": {"cell": {"a": 8.342, "c": 10.077}, "sites": [["Cs", "4d", 0, 0.5, 0.25], ["Nb", "2a", 0, 0, 0], ["I", "8h", 0.2425, 0.2425, 0], ["F", "4e", 0, 0, 0.1874]], "relaxed_in": "r²SCAN+rVV10", "starting_structure": "a calculated one, made by putting other elements into a structure from the Materials Project or the Crystallography Open Database and relaxing it with the learned potential PET-OMat"}, "ground_state": {"method": "r²SCAN+rVV10", "program": "our DFT code", "energy_above_hull_meV_per_atom": 20, "magnetic_order": "antiferromagnetic"}, "notes_on_the_results": {"notes": ["The basins leave out 3% of the cell, where the density is under 0.001 electrons per bohr³."]}, "run_times": {"this_property": ["Our DFT code, r²SCAN+rVV10 single point with Bader charges (18 atoms, 64 k-points, spin-polarised): 54 s on 16 vCPUs (Intel Xeon)."]}}